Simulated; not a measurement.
{"formula": "BaCaSnSb2", "space_group": "Cmc2_1", "property": "Mössbauer parameters", "of": {"nucleus": "121Sb"}, "method": {"name": "r²SCAN+rVV10", "program": "dft", "known_error": "In our tests its isomer shifts missed 16 measured ones by 0.5 mm/s on average, and its quadrupole couplings missed 83 measured ones of various elements, three of them Sb's, by 10% in the median."}, "notes": ["The parameters are for atoms at rest. Velocities are for the γ ray of 37.13 keV. The coupling is eQVzz, for the ground level's tabulated quadrupole moment Q of −543 mb (Stone, IAEA, INDC(NDS)-0833, 2021). A site's number counts its element's sites in the structure's order.", "The isomer shift is against InSb, from the density at the nucleus by a straight line that is fitted to the measured shifts of 16 sites. In our tests that line put InSb itself at +0.47 mm/s, and not at zero. How well it ranks similar crystals hasn't been tested.", "Spin–orbit coupling is left out, which can move the gradients at and beside Sn and Sb. In our tests it moved some heavy elements' by next to nothing, and Bi's in Bi₂Se₃ by over half.", "Where the asymmetry is near 1, the signs and Vzz's axis say little.", "The remaining notes are on the crystal's structure and ground state.", "The ground state's two gaps alone don't show whether spin–orbit coupling has inverted the bands.", "With spin–orbit coupling a gap in r²SCAN+rVV10 is usually too narrow, unless the bands are inverted, so it needn't be nearer the real one than the gap without."], "caution": "The crystal's structure or ground state is in some doubt; see the notes after the results.", "structure": {"cell": {"a": 4.923, "b": 20.054, "c": 7.078}, "sites": [["Ba", "4a", 0, 0.2084, 0], ["Ca", "4a", 0, 0.4261, 0.107], ["Sn", "4a", 0, 0.0443, 0.2737], ["Sb", "4a", 0, 0.1671, 0.5112], ["Sb", "4a", 0, 0.4176, 0.5556]], "relaxed_in": "r²SCAN+rVV10", "starting_structure": "a calculated one from the Open Quantum Materials Database"}, "values": {"sites": {"Sb1": {"isomer_shift_mm_per_s": 0.81, "quadrupole_coupling_mm_per_s": -11.32, "Vzz_1e21_V_per_m2": 25.8, "asymmetry": 0.35, "Vzz_axis": "towards a neighbouring Sn"}, "Sb2": {"isomer_shift_mm_per_s": 0.01, "quadrupole_coupling_mm_per_s": 10.38, "Vzz_1e21_V_per_m2": -23.7, "asymmetry": 0.95, "Vzz_axis": "at 83° to its shortest bond (to Sn)"}}, "mean_isomer_shift_mm_per_s": 0.41}, "ground_state": {"method": "r²SCAN+rVV10", "program": "dft", "energy_above_hull_meV_per_atom": 62, "magnetic_order": "none"}, "notes_on_the_results": {"notes": ["By Löwdin's projections, Sb1's valence shell holds 1.56 s and 3.95 p electrons, of which the p orbital along the axis of Vzz holds 1.10 electrons, and the two across it 1.43 each on average; Sb2's valence shell holds 1.61 s and 3.75 p electrons, of which the p orbital along the axis of Vzz holds 1.44 electrons, and the two across it 1.15 each on average. These counts move charge from anions to cations, so they compare only between sites with like neighbours, and to about 0.03 electron. In our tests such counts followed large changes of a gradient, but not always those of about 10%. In a few test crystals an s electron was worth about −19 mm/s of shift, and a p electron +1.", "The remaining notes are on the crystal's structure and ground state.", "In r²SCAN+rVV10, a gap as narrow as this crystal's is often half the real one, or less."]}, "run_times": {"this_property": ["r²SCAN+rVV10 single point with electric field gradients (10 atoms, 144 k-points): 43 s on 4 vCPUs (AMD EPYC).", "r²SCAN+rVV10 single point (10 atoms, 144 k-points): 64 s on 4 vCPUs (AMD EPYC).", "Together these used 7.1 vCPU-minutes."]}}